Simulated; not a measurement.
{"formula": "Ag2GeF7", "space_group": "C2/c", "property": "Bader charges", "method": {"name": "r²SCAN, with Bader's analysis of the density", "program": "our DFT code", "known_error": "In our tests on over 100 crystals, our DFT code's and VASP's mean charges of an element differed by 0.01 e in the median, and by about 0.3 e at most, in perchlorates, where our DFT code's match a calculation with all the electrons."}, "notes": ["Sites are numbered by element in the order of the structure's list, and are given only where an element's atoms differ by 0.05 e or more.", "A Bader charge is not an oxidation state: in a salt it's usually smaller, and in an alloy it also counts how the atoms share the space.", "Our own script averages the atoms' charges, and gives any maximum of the density on a bond between two like atoms of a non-metal or metalloid to those atoms.", "The remaining notes are on the crystal's structure and ground state.", "r²SCAN can choose the wrong magnetic order, or give one to a crystal that really has none."], "caution": "The crystal's structure or ground state is in some doubt; see the notes after the results.", "structure": {"cell": {"a": 9.23, "b": 8.053, "c": 9.446, "beta": 113.19}, "sites": [["Ag", "8f", 0.116, 0.1781, 0.1255], ["Ge", "4e", 0, 0.8117, 0.25], ["F", "4e", 0, 0.2857, 0.25], ["F", "8f", 0.0865, 0.026, 0.8951], ["F", "8f", 0.0986, 0.3388, 0.895], ["F", "8f", 0.1682, 0.179, 0.6989]], "relaxed_in": "r²SCAN", "starting_structure": "a calculated one from the Alexandria database"}, "values": {"mean_charges_e": {"Ag": 1.08, "Ge": 2.78, "F": -0.71}, "charges_of_unlike_sites_e": {"F1": -0.56, "F2": -0.73, "F3": -0.73, "F4": -0.73}, "mean_basin_volumes_Å3": {"Ag": 18.6, "Ge": 5.4, "F": 14.5}}, "ground_state": {"method": "r²SCAN", "program": "our DFT code", "energy_above_hull_meV_per_atom": 63, "magnetic_order": "antiferromagnetic", "kind_of_order_is_decided_in_this_method": false}, "notes_on_the_results": {"notes": ["The basins leave out 10% of the cell, where the density is under 0.001 electrons per bohr³.", "The remaining notes are on the crystal's structure and ground state.", "The crystal's relaxation moved far from the starting structure.", "The magnetic order is undecided, since the lowest states are too close to rank with confidence.", "The gap depends on the order: in r²SCAN and on the same k-points, another state, with a net moment of 1.0 μB per formula unit, has a gap that is 0.12 eV narrower.", "Where a spin is spread over several atoms, as here, the gap in r²SCAN was typically about half of HSE06's in our tests."]}, "run_times": {"this_property": ["Our DFT code, r²SCAN single point with Bader charges (20 atoms, 128 k-points, spin-polarised): 60 s on 16 vCPUs (AMD EPYC)."]}}